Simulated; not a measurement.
{"fragment": "Mo(NH2)", "formula": "MoH2N", "face": "β-Mo₂N(001)", "about": "Part of a network of reactions for the thermal atomic layer deposition of Mo2N on itself. The slab was cut from the crystal at rev-vdW-DF2's lattice (a = 4.244, c = 7.987 Å), and is 10.3 Å thick, with its lowest 67% of atoms held and Mo and N outermost. In rev-vdW-DF2 it had the lowest surface energy of 12 endings with the film's own formula, of 8 low-index faces that aren't polar, each in its smallest cell. In rev-vdW-DF2's tests of this slab with Cl, CO and an adatom, a finer k-mesh than the energies' moved an energy of adsorption by up to 0.03 eV (1.3%), a wider cell (where the site was the same) by 0.01 eV (0.4%), and more held layers by 0.01 eV (0.6%), where the percentages are of those energies' mean size. In rev-vdW-DF2 3.5% of the bulk crystal's phonon modes are imaginary, down to 125i cm⁻¹, so it may distort, though this slab didn't. By that functional's static energies this ending would take up more N wherever the film is stable, so a lone fragment here binds to a face that would probably be partly covered. Vibrations are taken on a rigid slab, so by the reduced mass the stretch of a bond to one of its N, other than H's, can be a quarter or more too low. The film is taken to be this form of the crystal, though it may grow in another, or be amorphous.", "method": "Plane-wave PAW DFT. rev-vdW-DF2 made the structures and vibrations, from starts that learned potentials proposed, and r²SCAN+rVV10, optB88-vdW and RPBE are single points on those structures. optB88-vdW is close kin to rev-vdW-DF2, so their agreement shows little, and RPBE has no dispersion, so it binds large fragments too weakly. A star marks what is adsorbed. Each fragment is alone in its cell on a clean face, where a film that grows is crowded and rough. Energies are electronic, with no zero-point energy unless they say so. The slab is Mo72N36, with its lowest 72 atoms held, in a cell of 1.08 nm² by 27.5 Å, with a dipole correction. Its k-mesh is 2×2 shifted for structures and 3×3 shifted for energies, which are extrapolated from a Gaussian smearing of 0.2 eV. Each energy had a search for lower electronic states. rev-vdW-DF2's also tested for a magnet, and the other methods have spin only where it found one. Free molecules and solids were relaxed in rev-vdW-DF2 too, in cells and meshes of their own, and each method has one cutoff for them and the slab. Atoms count as bonded within 1.22 times the sum of their covalent radii plus 0.1 Å, and hollows of different stacking aren't told apart. Wavenumbers are with the slab held still, so by the reduced mass the stretch of a bond to one of its atoms is too low, by up to about half where that atom is much the lighter.", "search": "The learned potential PET-MAD relaxed 40 starts, which were made by docking it at random sites. It then tried 16 changes to the lowest. Another learned potential relaxed 96 more starts. DFT relaxed 5 of the proposed structures.", "known_errors": ["Against 9 binding energies of H, O and small molecules on Ru, Rh and Ir, derived from measurements, the mean absolute error was 0.33 eV (29% of the mean size) in rev-vdW-DF2, 0.49 (43%) in r²SCAN+rVV10, 0.33 (29%) in optB88-vdW and 0.29 (25%) in RPBE. In rev-vdW-DF2, all of them were too strong. RPBE's error is mostly that of NH₃ and two alkanes, which it binds too weakly or not at all. In rev-vdW-DF2, 7 differences between them of over 0.2 eV (0.61 on average) were 25% off, and 100% had the right sign. So rev-vdW-DF2 missed our pass mark (0.2 eV and 25%, with differences under 50% off and 85% right in sign). Trends between faces are barely tested. No measured case had a halogen, a precursor or a large ligand, or was on Mo or a compound.", "In all 26 whole reactions that were checked against tabulated enthalpies (of metal halides, carbonyls and RuO₄), all four methods put the way from the gaseous precursor to the film too far uphill, by a mean 1.6 to 1.9 eV a molecule (47% to 57% of the mean size). Their spread doesn't show this error, and how it's shared among the steps is unknown.", "A random 75 early fragments were searched again, about three times as hard and from another seed. In rev-vdW-DF2 that found a state over 0.1 eV lower (3% of a mean formation energy) in 6 of them, by at most 0.8 eV. The larger ones among them had had about 50 to 65 starts on PET-MAD, where later ones have 112."], "formation_energy_eV": {"reaction": "Mo(solid) + NH3(g) → Mo(NH2)* + 0.5 H2(g)", "rev-vdW-DF2": 0.53, "r²SCAN+rVV10": 0.5, "optB88-vdW": 0.44, "RPBE": 1.18, "range": "0.74 eV, 112% of their mean size (0.09 eV without RPBE)", "signs": "agree"}, "in_rev-vdW-DF2": {"bonded": "Mo to 5 Mo and 1 N; N to 1 Mo", "bonds_to_the_slab_Å": {"Mo1–Mo(s)": [2.3, 2.57, 2.68, 2.95, 3.17], "Mo1–N(s)": [2.61], "N2–Mo(s)": [2.19]}, "own_bonds_Å": {"Mo1–N2": 2.11, "N2–H3": 1.03, "N2–H4": 1.02}, "bader_charge_e": -0.09, "bader_charges_e": {"Mo1": 0.4, "N2": -1.2, "H3": 0.35, "H4": 0.36}, "work_function_eV": {"clean": 4.15, "with_it": 3.77}, "d_band_centre_of_the_bonded_atoms_when_clean_eV": -0.33, "largest_move_of_a_slab_atom_Å": 0.32, "wavenumbers_cm-1": "107 135 166 220 339 508 611 689 694 1486 3332 3421", "poses_and_their_eV_above_it_on_the_structures_mesh": [["Mo to 5 Mo and 1 N; N to 1 Mo", 0.0], ["Mo to 4 Mo; N to 1 Mo", 0.01], ["Mo to 5 Mo; N to 1 Mo", 0.08], ["Mo to 5 Mo", 0.16]], "structure_Å": "Mo1 0.00 0.00 1.09; N2 -0.95 1.67 1.95; H3 -1.82 1.44 2.45; H4 -0.46 2.41 2.46; Mo(s) 0.16 0.58 -2.02; Mo(s) -1.52 -0.98 -0.34; Mo(s) 1.68 2.02 -0.26; N(s) 0.20 -2.35 -0.02; Mo(s) -1.22 2.02 -0.19; Mo(s) 1.98 -0.98 -0.23"}, "run_times": ["a search for a fragment's poses with the learned potential PET-MAD (112 atoms): 195 s on 16 vCPUs (AMD EPYC).", "relaxations with a learned potential, and not DFT (112 atoms): 16 s on one shared H100.", "rev-vdW-DF2 relaxation of a slab, 6 runs (108 to 112 atoms): 56 to 689 s each on 16 vCPUs (AMD EPYC, Intel Xeon).", "rev-vdW-DF2 single point on a slab, with a search for lower electronic states, 4 runs (108 to 112 atoms): 31 to 1,487 s each on 16 vCPUs (AMD EPYC, Intel Xeon).", "r²SCAN+rVV10 single point on a slab, with a search for lower electronic states, 2 runs (108 to 112 atoms): 227 to 269 s each on 16 vCPUs (AMD EPYC).", "optB88-vdW single point on a slab, with a search for lower electronic states, 2 runs (108 to 112 atoms): 95 to 222 s each on 16 vCPUs (Intel Xeon).", "RPBE single point on a slab, with a search for lower electronic states, 2 runs (108 to 112 atoms): 83 to 122 s each on 16 vCPUs (Intel Xeon).", "rev-vdW-DF2 force constants of an adsorbate by finite differences in the DFT code (112 atoms): 1,839 s on 16 vCPUs (Intel Xeon)."]}